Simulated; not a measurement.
{"formula": "Tl2Po5", "space_group": "C2/m", "property": "band gap", "method": {"name": "HSE06, without phonons or spin–orbit coupling", "program": "dft", "known_error": "In our tests HSE06 closed several narrow gaps, of up to 0.3 eV, and an optical one of 0.75 eV. A zero can also be false where the real crystal has a lower symmetry."}, "notes": ["The calculation keeps the crystal's symmetry, so it could miss a gap that needs orbitals or charges to order, or atoms to pair.", "The remaining notes are on the crystal's structure and ground state.", "Nearly all the compounds of Po from which the hull is built are copies of like elements' compounds, so a missing competing phase is likelier than usual."], "structure": {"cell": {"a": 11.466, "b": 8.726, "c": 5.71, "beta": 114.13}, "sites": [["Tl", "4i", 0.283, 0, 0.6163], ["Po", "2a", 0, 0, 0], ["Po", "8j", 0.1089, 0.2695, 0.7779]], "relaxed_in": "r²SCAN+rVV10", "starting_structure": "a guess, made by putting other elements into another crystal's structure, with its cell estimated from like compounds, by learned potentials and a fit to DFT's volumes"}, "values": {"band_gap_eV": 0.0, "band_gap_with_spin_orbit_eV": null}, "ground_state": {"method": "r²SCAN+rVV10", "program": "dft", "energy_above_hull_meV_per_atom": 38, "band_gap_eV": 0.0, "band_gap_with_spin_orbit_eV": 0.0, "magnetic_order": "none"}, "notes_on_the_results": {"notes": ["HSE06 with spin–orbit coupling wasn't run, since so plain a metal would have no gap with it either."]}, "run_times": {"this_property": ["HSE06 single point with band energies (7 atoms, 75 k-points, bands at 13 k-points): 51 s on 16 vCPUs (Intel Xeon)."]}}